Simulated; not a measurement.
{"formula": "Mg6IrAu5", "space_group": "Cmmm", "property": "orbital make-up of the electronic states", "method": {"name": "r²SCAN, with Löwdin's projections of the states", "program": "our DFT code", "known_error": "In our tests on 61 crystals, our DFT code and VASP agreed within 0.05 eV on a centre and 1 point on a share nine times in ten, but another choice of orbitals often changes a share by 10 to 60% of itself, and typically moves a centre by 0.1 eV, or by 0.3 for an early metal's d and 0.7 for a metal's p."}, "notes": ["Our DFT code projects the states on free atoms' orbitals, made orthogonal by Löwdin's method, and our own script averages over energy, so counts and shares are approximate.", "A shell's centre is the mean energy of the middle 80% of its filled states, over all its element's atoms, and its marks are the means around their 10% and 90% points. Its count includes its share of the bonds, so a formally empty shell has one too.", "Energies are from the Fermi level, and states are counted down to −12 eV. A shell may have gaps between its marks, so its centre is a mean and needn't be a level. Weight in a distant band can pull a mark far out, and the centre too.", "Densities of states are of both spins, and are converged to about 5%, except beside narrow peaks and in dips. Those at the Fermi level are averaged over about 0.1 eV, so beside a steep edge they take in its tail.", "These states are calculated without spin–orbit coupling, which would split Au 5d and Ir 5d."], "caution": "Some of these results are doubtful; see the notes after them.", "structure": {"cell": {"a": 4.65, "b": 14.008, "c": 6.25}, "sites": [["Mg", "4k", 0, 0, 0.2432], ["Mg", "8n", 0, 0.3379, 0.2441], ["Ir", "2b", 0.5, 0, 0], ["Au", "2c", 0.5, 0, 0.5], ["Au", "4i", 0, 0.1652, 0], ["Au", "4j", 0, 0.171, 0.5]], "relaxed_in": "r²SCAN", "starting_structure": "a calculated one from the Alexandria database"}, "values": {"filled_shells": {"Ir 5d": {"electrons_per_atom": 8.7, "centre_eV": -2.1, "lower_mark_eV": -4.0, "upper_mark_eV": -1.0}, "Au 5d": {"electrons_per_atom": 9.8, "centre_eV": -5.1, "lower_mark_eV": -6.1, "upper_mark_eV": -3.9}}, "states_at_the_fermi_level_per_eV_per_atom": 0.31, "mean_states_per_eV_per_atom_in_ranges_from_the_fermi_level": {"−1.5 to 0 eV": 0.31, "−0.3 to 0 eV": 0.34, "0 to 0.3 eV": 0.28, "0 to 1.5 eV": 0.27}, "shares_at_the_fermi_level_percent": {"Ir 5d": 17, "Au 5d": 8, "the rest": 76}, "states_at_the_fermi_level_per_eV_per_atom_of_its_element": {"Ir 5d": 0.63, "Au 5d": 0.057}}, "ground_state": {"method": "r²SCAN", "program": "our DFT code", "energy_above_hull_meV_per_atom": 20, "magnetic_order": "none"}, "notes_on_the_results": {"notes": ["Within 1.5 eV of the Fermi level the density of states, per eV and atom and averaged over about 0.1 eV, is highest (0.37) at the lower end of that range. Within 1.5 eV of the Fermi level it is lowest (0.25) at +1.35 eV.", "The rest of the states lies in shells that aren't named, such as most elements' outer s, or in no orbital, as between the atoms. At the Fermi level it is so large that the named shells are a poor description. Most metals' empty p shells aren't projected on, so their neighbours' counts and shares take in part of that weight."]}, "run_times": {"this_property": ["Our DFT code, r²SCAN single point with density of states (12 atoms, 384 k-points, 2,475-point k-mesh for the density of states): 41 s on 16 vCPUs (AMD EPYC)."]}}